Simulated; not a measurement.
{"formula": "AuSn3P2", "space_group": "I4/mmm", "property": "Mössbauer parameters", "of": {"nucleus": "197Au"}, "method": {"name": "r²SCAN", "program": "dft", "known_error": "Those of linear gold(I) were 11 to 38% too small, and those of square-planar gold(III) up to 1.9 mm/s off, most of all where the measured one is near zero."}, "notes": ["Spin–orbit coupling is left out, which can move the gradients at and beside Au and Sn. In our tests it moved some heavy elements' by next to nothing, and Bi's in Bi₂Se₃ by over half.", "The line was fitted to shifts from −1.47 to +2.45 mm/s, so one outside that range may be further off."], "structure": {"cell": {"a": 3.956, "c": 16.817}, "sites": [["Au", "2a", 0, 0, 0], ["Sn", "2b", 0, 0, 0.5], ["Sn", "4e", 0, 0, 0.1677], ["P", "4e", 0, 0, 0.3284]], "relaxed_in": "r²SCAN", "starting_structure": "a calculated one from the Alexandria database"}, "values": {"sites": {"Au": {"isomer_shift_mm_per_s": null, "quadrupole_splitting_mm_per_s": -0.81, "Vzz_1e21_V_per_m2": -7.61, "asymmetry": 0, "Vzz_axis": "along c (towards a neighbouring Sn)"}}}, "ground_state": {"method": "r²SCAN", "program": "dft", "energy_above_hull_meV_per_atom": 61, "magnetic_order": "none"}, "notes_on_the_results": {"notes": ["The parameters are for atoms at rest. Velocities are for the γ ray of 77.3 keV. The splitting has the sign of eQVzz, for the ground level's tabulated quadrupole moment Q of +547 mb (Stone, IAEA, INDC(NDS)-0833, 2021).", "At Au the isomer shift comes out as +4.93 mm/s.", "By Löwdin's projections in the DFT code, Au's d orbitals hold 9.61 electrons, and dxy + dx²−y² − (dxz + dyz)/2 − dz² is −0.03, with z along the axis of Vzz. These counts move charge from anions to cations, so they compare only between sites with like neighbours, and to about 0.03 electron. A positive imbalance makes Vzz more positive, but uneven p orbitals, which aren't counted, often outweigh it.", "The isomer shift is against a source in Pt, from the density at the nucleus by a straight line that is fitted to the measured shifts of 12 sites. It misses those by nearly a fifth of their range, so the shift isn't given as a value."]}, "run_times": {"this_property": ["r²SCAN single point with electric field gradients (6 atoms, 3,087 k-points): 63 s on 4 vCPUs (Intel Xeon).", "r²SCAN single point with electric field gradients on a coarser k-mesh as a check (6 atoms, 1,600 k-points): 68 s on 4 vCPUs (Intel Xeon).", "r²SCAN single point (6 atoms, 675 k-points): 8 s on 4 vCPUs (AMD EPYC).", "Together these used 9.3 vCPU-minutes."]}}